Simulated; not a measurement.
{"formula": "La2AlSe", "space_group": "Cmcm", "property": "relaxed structure and formation energy", "method": {"name": "r²SCAN+rVV10", "program": "dft"}, "notes": ["A learned potential took the relaxation's first steps, and DFT finished it. No distortion of lower symmetry was looked for, except any that an order of spins or orbitals brings, so the crystal may be unstable against one.", "The hull is built from a list of measured and predicted phases of these elements, in the same method. Most of those were relaxed by a learned potential and then loosely by DFT, which in a few left the potential's cell as it was.", "The states at the Fermi level are averaged over about 0.1 eV.", "A label such as La1 counts that element's sites, in the structure's order.", "The formation energy is relative to double hcp La, fcc Al and trigonal Se.", "Our list of phases has no other structure of this formula, so none was compared."], "values": {"formation_energy_eV_per_atom": -1.323, "energy_above_hull_meV_per_atom": 47, "cohesive_energy_eV_per_atom": 5.05, "band_gap_eV": 0.0, "states_at_fermi_level_per_eV_per_atom": 0.59, "unenhanced_sommerfeld_coefficient_mJ_per_K2_per_mol_of_atoms": 1.4, "density_g_per_cm3": 5.45, "volume_Å3_per_atom": 29.22, "magnetic_order": "none", "dimensions_of_bonding": 3, "is_polar": false, "nearest_neighbours_Å": {"Al–Al": 2.71, "La–Se": 3.01}, "neighbours": {"La1": "1 Se at 3.01 Å, 6 Al (4 at 3.21 and 2 at 3.34 Å) and 2 La at 3.94 Å", "La2": "5 Se (1 at 3.01 and 4 at 3.11 Å) and 1 Al at 3.64 Å [LaSe₅ square pyramid]", "Al": "2 Al at 2.71 Å (105° apart) and 7 La (4 at 3.21, 2 at 3.34 and 1 at 3.64 Å)", "Se": "6 La (2 at 3.01 and 4 at 3.11 Å) [SeLa₆ octahedron, angles 86 to 94°]"}, "lowest_mixture_of_other_formulas": [{"formula": "LaAl", "space_group": "Cmcm", "share_of_atoms": 0.5, "formation_energy_eV_per_atom": -0.467, "structure_is_from": "the Materials Project"}, {"formula": "LaSe", "space_group": "Fm-3m", "share_of_atoms": 0.5, "formation_energy_eV_per_atom": -2.274, "structure_is_from": "the Materials Project"}], "energy_above_that_mixture_meV_per_atom": 47}, "structure": {"cell": {"a": 4.489, "b": 24.265, "c": 4.293}, "sites": [["La", "4c", 0, 0.068, 0.25], ["La", "4c", 0, 0.3161, 0.25], ["Al", "4c", 0, 0.466, 0.25], ["Se", "4c", 0, 0.1922, 0.25]], "relaxed_in": "r²SCAN+rVV10", "before_relaxation": {"source": "a calculated one from the Alexandria database", "space_group": "Cmcm", "cell": {"a": 4.473, "b": 24.369, "c": 4.31}, "sites": [["La", "4c", 0, 0.0681, 0.25], ["La", "4c", 0, 0.3158, 0.25], ["Al", "4c", 0, 0.4661, 0.25], ["Se", "4c", 0, 0.192, 0.25]]}}, "notes_on_the_results": {"notes": ["Through its 1 Se, La1 shares corners with 5 La (La–Se–La 86 to 180°). Through its 5 Se, La2 shares edges with 8 La, and corners with 9 La (La–Se–La 86 to 180°). That count leaves out Al.", "No lower state came from starting with parallel or opposed spins. The first, coarse run had moments, which died in the relaxation."], "on_the_method": {"known_error": "On compounds with a large volume per atom in our tests, it missed measured formation enthalpies by 0.06 eV per atom and volumes by 1.7% on average. Its competing phases and elements may have used any of our builds. Put on one zero, their energies agreed within 0.13 meV per atom in nine of ten, but about one magnetic run in fifty ended in another state."}}, "run_times": {"relaxation_and_ground_state": ["The learned potential PET-MAD, first guess at the structure, which DFT may not use (8 atoms): 14 s on 4 vCPUs (Intel Xeon).", "r²SCAN+rVV10 single point, 8 runs (8 atoms): from 9 s (128 k-points, light settings) to 42 s (128 k-points, spin-polarised, light settings) on 4 vCPUs (AMD EPYC), summing to 2.8 min.", "r²SCAN+rVV10 single point, 5 runs: from 11 s (8 atoms, 384 k-points) to 25 s (16 atoms, 80 k-points, spin-polarised, light settings) on 16 vCPUs (AMD EPYC), summing to 87 s.", "r²SCAN+rVV10 relaxation, 2 runs (8 atoms, 243 k-points, spin-polarised, 6 steps): 28 to 38 s each on 16 vCPUs (AMD EPYC).", "r²SCAN+rVV10 single point with band energies (8 atoms, 243 k-points, bands at 177 k-points): 12 s on 16 vCPUs (AMD EPYC).", "Together these used 56 vCPU-minutes."]}}